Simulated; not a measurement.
{"material": "amorphous In₂₉Zn₂₉Sn₂₅Ga₁₇ oxide", "family": "amorphous oxide semiconductors", "design": {"base": "Zn", "second": "Ga", "second_percent": 17, "third": "Sn", "third_percent": 25, "fourth": "In", "fourth_percent": 29}, "nominal_atomic_percent": {"Ga": 6.85, "In": 11.69, "O": 59.68, "Sn": 10.08, "Zn": 11.69}, "method": "One cell of this glass, which learned potentials quenched from the melt and DFT then relaxed. One cell's values scatter about the glass's. Springs kept the hot anions from pairing. So fast a quench leaves more disorder than a real glass has, and the composition may really crystallise or unmix. VASP then calculated the cells in r²SCAN+rVV10 at one k-point, without spin. A cell counts as relaxed if no force is over 0.15 eV/Å. A learned potential proposes how the ions follow a strain or a field, and directions in which it slides are pinned. That can leave one cell's modulus a fifth too high. The moduli are Voigt's averages, an upper bound. Neighbours are counted within 1.32 times the cation's usual distance to its three nearest anions, and their means are over the cations. The mean bond length averages each kind of bond's median. The formation energy is from the elements' crystals and molecules, whose runs had their own cutoff and k-meshes, with no correction. The electrons' responses are plain r²SCAN's. ε∞ is from our DFT code, by perturbation theory on a 3×3×3 mesh, with the cells as VASP had relaxed them. The ions' part of κ is VASP's, with Born charges from a finite field at one k-point. The spectrum is VASP's, of independent electrons on a 3×3×3 mesh, with the empty bands raised by HSE06's shift. Tauc's line is fitted where α is 30,000 to 200,000 per cm, and no gap is given where it ends well below the cells' lowest transitions. The index is at 633 nm, from our DFT code's ε∞, with that spectrum's dispersion.", "check_against_measurements": {"summary": "Against measurements on dense films and bulk glasses of oxides and oxynitrides, this method's mean error, and its root-mean-square error in a change, were: density 1% low and 5% (45 cases); Young's modulus 18% low and 21% (29 cases); index 1% high and 3% (34 cases); dielectric constant κ 3% low and 37% (76 cases); Tauc gap 13% low and 23% (31 cases, and 1 with no value). Over amorphous materials of all sorts, they were 1% high and 2% for 50 bond lengths, and 1% high and 13% for 53 coordination numbers. No formation energy or thermal conductivity was compared. Those cases had ε∞ from VASP's finite field at one k-point, so the index and κ with our DFT code's ε∞ haven't been compared with measurements.", "properties": {"density": {"bar": "met", "least_change_taken_as_resolved": "12%"}, "Young's modulus": {"bar": "missed, with an error in a change of 21% (23% among films), against a bar of 11% and 64% for predicting no change", "least_change_taken_as_resolved": "26%"}, "refractive index": {"bar": "missed, with an error in a change of 4.1% among films, against a bar of 3.5% and 19% for predicting no change", "least_change_taken_as_resolved": "7%"}, "dielectric constant κ": {"bar": "missed, with an error in a change of 37% (45% among films), against a bar of 15% and 90% for predicting no change", "least_change_taken_as_resolved": "57%"}, "mean bond length": {"bar": "missed, with an error in a change of 2.7% among films, against a bar of 2% and 22% for predicting no change", "least_change_taken_as_resolved": "4%"}, "mean coordination number": {"bar": "missed, with an error in a change of 13% (15% among films), against a bar of 10% and 69% for predicting no change", "least_change_taken_as_resolved": "17%"}}}, "atoms_in_the_cell": {"Ga": 7, "In": 11, "O": 59, "Sn": 10, "Zn": 12}, "density_g_per_cm3": 6.344, "youngs_modulus_gpa": 122.163, "mean_coordination": 5.15, "mean_bond_length_angstrom": 2.049, "formation_energy_ev_per_atom": -1.787, "static_dielectric_constant": 14.757, "refractive_index": 2.114, "bulk_modulus_gpa": 123.046, "shear_modulus_gpa": 45.77, "electronic_dielectric_constant": 4.243, "hse06_gap_between_levels_at_gamma_ev": 2.337, "failures": [], "structure_from_the_learned_potential": {"cubic_cell_side_angstrom": 10.697, "positions_angstrom": {"Ga": [[10.171, 5.186, 10.206], [3.532, 9.919, 7.125], [9.15, 7.531, 5.308], [7.505, 9.243, 3.38], [2.67, 0.86, 3.995], [1.232, 1.614, 6.887], [2.179, 8.58, 2.088]], "In": [[0.307, 2.723, 3.84], [0.024, 4.774, 6.745], [5.161, 10.626, 1.786], [6.283, 0.53, 9.657], [10.67, 2.406, 9.935], [4.284, 8.845, 4.299], [8.573, 1.042, 1.807], [0.12, 9.959, 4.055], [7.798, 5.694, 7.891], [4.093, 8.482, 10.424], [9.787, 7.436, 1.768]], "O": [[5.332, 7.1, 3.871], [6.16, 5.016, 9.003], [0.176, 9.084, 8.643], [0.375, 8.984, 2.213], [10.085, 5.607, 2.714], [8.967, 2.732, 3.032], [6.585, 9.031, 1.808], [9.932, 0.697, 0.291], [1.656, 3.752, 2.735], [3.931, 3.276, 9.254], [4.046, 8.815, 1.9], [1.545, 5.335, 5.242], [6.832, 4.339, 6.399], [2.414, 9.656, 3.677], [0.191, 8.216, 5.326], [6.038, 10.057, 4.203], [3.948, 5.096, 7.165], [10.349, 1.615, 8.086], [2.546, 0.628, 7.834], [8.478, 8.975, 6.32], [3.333, 8.219, 6.036], [9.094, 6.018, 6.241], [9.535, 4.656, 8.561], [8.843, 10.52, 3.429], [6.578, 3.843, 1.514], [5.531, 10.212, 7.241], [3.004, 6.431, 9.875], [6.716, 1.078, 0.979], [1.312, 6.316, 7.813], [8.016, 10.407, 8.69], [4.459, 4.621, 3.991], [4.67, 2.49, 6.331], [4.388, 0.162, 10.453], [7.499, 4.843, 3.894], [2.027, 2.24, 5.128], [3.855, 0.111, 5.357], [1.797, 1.696, 0.151], [5.361, 6.691, 0.702], [6.0, 8.893, 9.666], [9.855, 3.272, 5.509], [6.761, 2.209, 8.577], [0.112, 6.821, 10.625], [3.995, 1.462, 2.722], [8.796, 8.866, 0.61], [7.996, 7.463, 8.992], [2.028, 9.011, 0.205], [4.042, 4.324, 1.356], [1.194, 4.23, 10.121], [9.485, 3.746, 0.484], [3.312, 8.552, 8.455], [6.191, 7.17, 6.828], [1.601, 3.472, 7.417], [2.469, 6.8, 2.615], [7.661, 1.45, 6.006], [0.363, 0.277, 5.864], [0.97, 0.93, 2.951], [6.325, 2.183, 4.013], [8.485, 7.735, 3.626], [8.195, 6.152, 0.854]], "Sn": [[8.435, 4.546, 2.089], [1.429, 7.715, 9.352], [4.337, 6.139, 2.421], [7.91, 3.188, 4.969], [2.582, 4.767, 8.71], [7.157, 7.774, 0.239], [7.051, 8.806, 7.739], [5.736, 0.906, 5.615], [5.44, 3.564, 7.809], [5.13, 3.167, 2.764]], "Zn": [[2.24, 3.441, 0.994], [9.538, 9.767, 9.83], [6.151, 5.774, 5.066], [10.305, 9.597, 6.932], [4.305, 7.04, 7.363], [1.002, 0.142, 1.061], [3.079, 3.946, 5.56], [5.585, 4.719, 0.053], [8.467, 1.463, 7.744], [1.713, 7.146, 5.927], [1.196, 5.499, 3.334], [3.172, 1.393, 9.513]]}}, "structure_relaxed_by_dft": {"cubic_cell_side_angstrom": 10.69, "positions_angstrom": {"Ga": [[10.13, 5.186, 10.226], [3.535, 9.9, 7.116], [9.142, 7.508, 5.282], [7.492, 9.246, 3.355], [2.653, 0.867, 3.991], [1.228, 1.609, 6.896], [2.179, 8.577, 2.083]], "In": [[0.304, 2.739, 3.86], [0.026, 4.766, 6.763], [5.155, 10.63, 1.783], [6.288, 0.525, 9.648], [10.668, 2.412, 9.934], [4.272, 8.838, 4.283], [8.554, 1.086, 1.796], [0.1, 9.967, 4.05], [7.79, 5.681, 7.88], [4.103, 8.465, 10.419], [9.793, 7.441, 1.757]], "O": [[5.346, 7.107, 3.862], [6.155, 5.015, 8.995], [0.184, 9.074, 8.631], [0.371, 8.997, 2.206], [10.079, 5.618, 2.731], [8.954, 2.744, 3.058], [6.588, 9.045, 1.765], [9.911, 0.713, 0.284], [1.656, 3.748, 2.742], [3.937, 3.265, 9.265], [4.05, 8.813, 1.899], [1.541, 5.316, 5.251], [6.827, 4.322, 6.403], [2.403, 9.655, 3.673], [0.191, 8.203, 5.302], [6.02, 10.064, 4.172], [3.943, 5.084, 7.178], [10.343, 1.61, 8.091], [2.545, 0.615, 7.834], [8.464, 8.96, 6.295], [3.334, 8.197, 6.02], [9.092, 6.005, 6.241], [9.514, 4.634, 8.572], [8.826, 10.531, 3.404], [6.574, 3.872, 1.538], [5.533, 10.199, 7.227], [3.009, 6.422, 9.895], [6.693, 1.118, 0.971], [1.311, 6.308, 7.819], [8.014, 10.405, 8.667], [4.464, 4.622, 3.991], [4.661, 2.49, 6.324], [4.393, 0.141, 10.44], [7.503, 4.86, 3.91], [2.021, 2.246, 5.14], [3.846, 0.112, 5.355], [1.797, 1.685, 0.152], [5.387, 6.681, 0.711], [6.003, 8.876, 9.637], [9.84, 3.266, 5.537], [6.748, 2.203, 8.564], [0.132, 6.812, 10.632], [3.979, 1.466, 2.715], [8.807, 8.855, 0.586], [8.002, 7.45, 8.969], [2.027, 9.01, 0.199], [4.037, 4.321, 1.347], [1.184, 4.229, 10.131], [9.48, 3.722, 0.524], [3.318, 8.529, 8.449], [6.191, 7.156, 6.812], [1.595, 3.464, 7.444], [2.483, 6.798, 2.625], [7.651, 1.439, 5.997], [0.35, 0.279, 5.859], [0.946, 0.947, 2.951], [6.31, 2.186, 4.009], [8.475, 7.73, 3.593], [8.226, 6.128, 0.812]], "Sn": [[8.432, 4.557, 2.108], [1.433, 7.709, 9.35], [4.352, 6.131, 2.421], [7.9, 3.186, 4.972], [2.582, 4.76, 8.729], [7.171, 7.765, 0.217], [7.051, 8.797, 7.726], [5.728, 0.906, 5.604], [5.43, 3.559, 7.808], [5.117, 3.163, 2.754]], "Zn": [[2.233, 3.428, 1.001], [9.543, 9.789, 9.806], [6.159, 5.79, 5.074], [10.288, 9.58, 6.922], [4.308, 7.025, 7.35], [0.983, 0.134, 1.061], [3.087, 3.942, 5.569], [5.582, 4.708, 0.048], [8.471, 1.472, 7.727], [1.708, 7.137, 5.925], [1.205, 5.501, 3.338], [3.174, 1.371, 9.516]]}}, "run_times": ["r²SCAN response to a field in our DFT code, 4 runs (97 to 104 atoms): 27 to 34 s each on one H100."]}